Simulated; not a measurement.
{"formula": "SrMg5Ga2", "space_group": "Immm", "property": "surface energy and work function", "of": {"face": "(0 1 0)", "termination": "2 Mg, with SrMgGa2 at 1.50 Å beneath it as cut"}, "method": {"name": "r²SCAN on a slab", "program": "dft", "known_error": "In our r²SCAN tests, work functions were 0.2 eV too low on average and up to 0.7 (37 faces of 16 crystals), and five elements' mean surface energies within 21% of measurement; compounds' are untested."}, "notes": ["The surface stress is rough: in our test on one face of a metal, it went from 0.8 to 1.9 N/m with the mesh and the thickness.", "The cut breaks 21.4 Sr–Mg (3.81 to 4.11 Å), 8.6 Mg–Ga (2.75 Å) and 8.6 Mg–Mg (3.14 Å) bonds per nm², for the two new faces together.", "The slab is bare and stoichiometric. A learned potential (PET-OMat) chose its cut and starting positions, from which r²SCAN relaxed it. A reconstruction may have been missed, and no other thickness was tried."], "structure": {"cell": {"a": 4.436, "b": 8.226, "c": 10.525}, "sites": [["Sr", "2a", 0, 0, 0], ["Mg", "2d", 0.5, 0, 0.5], ["Mg", "8l", 0, 0.1823, 0.3413], ["Ga", "4j", 0.5, 0, 0.2403]], "relaxed_in": "r²SCAN", "starting_structure": "a calculated one from the Alexandria database", "slab": {"atoms": 24, "thickness_A": 12.3, "surface_cell": {"a": 4.44, "b": 10.53, "gamma": 90.0}}}, "values": {"surface_energy_J_per_m2": 0.75, "work_function_eV": 3.31, "tensile_surface_stress_averaged_over_directions_N_per_m": 0.6, "outer_atoms_move_out_from_slab_middle_A": {"Mg": -0.1}}, "ground_state": {"method": "r²SCAN", "program": "dft", "energy_above_hull_meV_per_atom": 0, "magnetic_order": "none"}, "run_times": {"this_property": ["The learned potential PET-OMat, first guess at the structure, which DFT may not use (8 atoms): 9 s on 4 vCPUs (Intel Xeon).", "The learned potential PET-OMat, screening and relaxations of candidate slabs, 3 runs (at most 112 atoms): from 29 s (1 face) to 3.6 min (13 faces) on 16 vCPUs (AMD EPYC), summing to 4.7 min.", "r²SCAN relaxation in a fixed cell, 4 runs (cell with vacuum): from 22 s (24 atoms, 36 k-points, 4 steps) to 70 s (40 atoms, 20 k-points, 7 steps) on 16 vCPUs (Intel Xeon), summing to 3.6 min.", "r²SCAN single point, 8 runs: from 29 s (16 atoms, 104 k-points, cell with vacuum) to 2.1 min (32 atoms, 56 k-points, cell with vacuum) on 16 vCPUs (Intel Xeon), summing to 7.5 min.", "Together these used 4.2 vCPU-hours.", "These runs were for 4 cuts of its faces together."]}}